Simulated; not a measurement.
{"series": "Loss of NMe2 from Ga(NMe2)2Z as a radical, in the gas", "what_changes": "the ligand Z, which stays", "about": "These values are gathered from the members' own records, and the series may have further members that aren't given here. A pair of members is compared in the methods that have both. The methods disagree on it if two put it in opposite orders, each by more than any stated margin, and it's otherwise too close to tell if one is within that margin. Signs are counted likewise. A percentage is null where the mean size is within the margin. Agreement between methods doesn't show that they're right.", "quantities": [{"quantity": "the reaction's enthalpy at 298 K, in kJ/mol", "methods_and_checks": ["Single points, in Gaussian bases, on PBE0-D3(BJ) structures, with shared vibrational and spin–orbit terms. CCSD(T) is in a triple-zeta basis, with MP2's correction to quadruple zeta. A member may never have been made. The check that follows covers only the members that are marked as within it. On 36 measured main-group bond enthalpies (nearly all to H, halogens or alkyls, and none of them to Ga or In), ωB97M-V is off by a mean of 10 kJ/mol (3.1%), and passes the marks that were set beforehand."], "members": [{"member": "GaH(NMe2)2 (Z = H)", "ωB97M-V": 312.1, "PBE0-D3(BJ)": 298.4, "r²SCAN-D4": 285.5, "ωB97M(2)": 320.7, "CCSD(T)": 323.4}, {"member": "GaMe(NMe2)2 (Z = Me)", "ωB97M-V": 311.8, "PBE0-D3(BJ)": 297.1, "r²SCAN-D4": 284.0, "ωB97M(2)": 319.7, "CCSD(T)": 322.5}, {"member": "GaCl(NMe2)2 (Z = Cl)", "ωB97M-V": 303.7, "PBE0-D3(BJ)": 289.5, "r²SCAN-D4": 275.4, "ωB97M(2)": 312.7, "CCSD(T)": 316.1}, {"member": "Ga(NH2)(NMe2)2 (Z = NH2, amido)", "ωB97M-V": 309.7, "PBE0-D3(BJ)": 294.5, "r²SCAN-D4": 279.4, "ωB97M(2)": 317.0, "CCSD(T)": 320.5}, {"member": "Ga(NMe2)3 (Z = NMe2, dimethylamido)", "ωB97M-V": 309.8, "PBE0-D3(BJ)": 293.3, "r²SCAN-D4": 276.2, "ωB97M(2)": 317.2, "CCSD(T)": 320.3}, {"member": "Ga(NMe2)2(OH) (Z = OH, hydroxo)", "ωB97M-V": 299.4, "PBE0-D3(BJ)": 285.3, "r²SCAN-D4": 270.2, "ωB97M(2)": 307.0, "CCSD(T)": 312.0}, {"member": "Ga(NMe2)2(OiPr) (Z = OiPr, isopropoxo)", "ωB97M-V": 300.5, "PBE0-D3(BJ)": 284.8, "r²SCAN-D4": 268.5, "ωB97M(2)": 307.7, "CCSD(T)": 312.5}], "agreement": {"margin": 4.0, "all methods": {"on_each_member's_sign": {"agree": 7, "disagree": 0}, "on_each_pair's_order": {"agree": 11, "disagree": 0, "too_close_to_tell": 10}}, "PBE0-D3(BJ) against ωB97M-V": {"on_each_member's_sign": {"agree": 7, "disagree": 0}, "on_each_pair's_order": {"agree": 12, "disagree": 0, "too_close_to_tell": 9}, "mean_difference": -14.9, "mean_absolute_difference_as_percent_of_the_mean_size": 4.8, "mean_absolute_difference_in_changes_between_members_as_percent_of_their_mean_size": 18.9}, "r²SCAN-D4 against ωB97M-V": {"on_each_member's_sign": {"agree": 7, "disagree": 0}, "on_each_pair's_order": {"agree": 11, "disagree": 0, "too_close_to_tell": 10}, "mean_difference": -29.7, "mean_absolute_difference_as_percent_of_the_mean_size": 9.7, "mean_absolute_difference_in_changes_between_members_as_percent_of_their_mean_size": 47.0}, "ωB97M(2) against ωB97M-V": {"on_each_member's_sign": {"agree": 7, "disagree": 0}, "on_each_pair's_order": {"agree": 13, "disagree": 0, "too_close_to_tell": 8}, "mean_difference": 7.86, "mean_absolute_difference_as_percent_of_the_mean_size": 2.6, "mean_absolute_difference_in_changes_between_members_as_percent_of_their_mean_size": 12.7}, "CCSD(T) against ωB97M-V": {"on_each_member's_sign": {"agree": 7, "disagree": 0}, "on_each_pair's_order": {"agree": 13, "disagree": 0, "too_close_to_tell": 8}, "mean_difference": 11.5, "mean_absolute_difference_as_percent_of_the_mean_size": 3.7, "mean_absolute_difference_in_changes_between_members_as_percent_of_their_mean_size": 16.3}}}, {"quantity": "the length of the bond that breaks, in Å", "methods_and_checks": ["Relaxed in PBE0-D3(BJ), in the DFT code. On 33 measured gas-phase bond lengths, PBE0-D3(BJ) is off by a mean of 0.009 Å (0.5%), and passes the marks that were set beforehand."], "members": [{"member": "GaH(NMe2)2 (Z = H)", "PBE0-D3(BJ)": 1.815}, {"member": "GaMe(NMe2)2 (Z = Me)", "PBE0-D3(BJ)": 1.822}, {"member": "GaCl(NMe2)2 (Z = Cl)", "PBE0-D3(BJ)": 1.8}, {"member": "Ga(NH2)(NMe2)2 (Z = NH2, amido)", "PBE0-D3(BJ)": 1.813}, {"member": "Ga(NMe2)3 (Z = NMe2, dimethylamido)", "PBE0-D3(BJ)": 1.816}, {"member": "Ga(NMe2)2(OH) (Z = OH, hydroxo)", "PBE0-D3(BJ)": 1.81}, {"member": "Ga(NMe2)2(OiPr) (Z = OiPr, isopropoxo)", "PBE0-D3(BJ)": 1.81}]}]}